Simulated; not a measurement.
{"formula": "Ag2GaSbS4", "space_group": "Pmn2_1", "property": "orbital make-up of the electronic states", "method": {"name": "r²SCAN, with Löwdin's projections of the states", "program": "our DFT code", "known_error": "In our tests on 61 crystals, our DFT code and VASP agreed within 0.05 eV on a centre and 1 point on a share nine times in ten, but another choice of orbitals often changes a share by 10 to 60% of itself, and typically moves a centre by 0.1 eV, or by 0.3 for an early metal's d and 0.7 for a metal's p."}, "notes": ["Our DFT code projects the states on free atoms' orbitals, made orthogonal by Löwdin's method, and our own script averages over energy, so counts and shares are approximate.", "A shell's centre is the mean energy of the middle 80% of its filled states, over all its element's atoms, and its marks are the means around their 10% and 90% points. Its count includes its share of the bonds, so a formally empty shell has one too.", "Energies are from the valence-band top, and states are counted down to −12 eV, or −17 for Ga 4s, Ga 4p, Sb 5s, Sb 5p and S 3p. A shell may have gaps between its marks, so its centre is a mean and needn't be a level. Weight in a distant band can pull a mark far out, and the centre too.", "The shares of the highest filled and the lowest empty state are means over any states that are degenerate with them. Those within 0.3 eV can differ, since a flatter band nearby can outweigh that state.", "The rest of the states lies in shells that aren't named, such as most elements' outer s, or in no orbital, as between the atoms. Most metals' empty p shells aren't projected on, so their neighbours' counts and shares take in part of that weight.", "These states are calculated without spin–orbit coupling, which would split Sb 5p.", "The remaining notes are on the crystal's structure and ground state.", "r²SCAN puts Cu's and Ag's filled d levels too high, so such a compound's gap is typically 0.6 to 1.1 eV too narrow, and can close."], "structure": {"cell": {"a": 9.024, "b": 6.586, "c": 6.236}, "sites": [["Ag", "4b", 0.2443, 0.1884, 0], ["Ga", "2a", 0, 0.3508, 0.4972], ["Sb", "2a", 0, 0.7246, 0.9722], ["S", "2a", 0, 0.3596, 0.8721], ["S", "2a", 0, 0.6798, 0.3718], ["S", "4b", 0.2118, 0.1937, 0.4049]], "relaxed_in": "r²SCAN", "starting_structure": "a calculated one from the Alexandria database"}, "values": {"filled_shells": {"Ag 4d": {"electrons_per_atom": 9.8, "centre_eV": -2.89, "lower_mark_eV": -4.2, "upper_mark_eV": -1.1}, "Ga 4s": {"electrons_per_atom": 1.0, "centre_eV": -8.11, "lower_mark_eV": -13.9, "upper_mark_eV": -3.7}, "Ga 4p": {"electrons_per_atom": 1.7, "centre_eV": null, "lower_mark_eV": null, "upper_mark_eV": -1.4}, "Sb 5s": {"electrons_per_atom": 1.8, "centre_eV": -8.43, "lower_mark_eV": -13.7, "upper_mark_eV": -1.4}, "Sb 5p": {"electrons_per_atom": 2.4, "centre_eV": null, "lower_mark_eV": null, "upper_mark_eV": -1.0}, "S 3p": {"electrons_per_atom": 4.7, "centre_eV": -2.88, "lower_mark_eV": -5.6, "upper_mark_eV": -0.5}}, "shares_within_0.3_eV_of_the_valence_band_top_percent": {"S 3p": 66, "Ag 4d": 22, "Sb 5p": 4, "Sb 5s": 2, "Ga 4p": 1, "the rest": 3}, "shares_within_0.3_eV_of_the_conduction_band_bottom_percent": {"Sb 5p": 47, "S 3p": 21, "Ga 4p": 6, "Ga 4s": 4, "Sb 5s": 3, "Ag 4d": 2, "the rest": 17}, "shares_of_the_highest_filled_state_percent": {"S 3p": 68, "Ag 4d": 29, "the rest": 3}, "shares_of_the_lowest_empty_state_percent": {"Sb 5p": 49, "S 3p": 18, "Ga 4p": 6, "Ga 4s": 4, "Sb 5s": 2, "Ag 4d": 2, "the rest": 18}}, "ground_state": {"method": "r²SCAN", "program": "our DFT code", "energy_above_hull_meV_per_atom": 62, "magnetic_order": "none"}, "notes_on_the_results": {"notes": ["Part of Ga 4p lies far down, among the s bands, which pull its lower mark down to −13.2 eV, and can pull its centre too, which comes out at −6.52 eV, so neither is given as a value.", "Part of Sb 5p lies far down, among the s bands, which pull its lower mark down to −11.5 eV, and can pull its centre too, which comes out at −4.39 eV, so neither is given as a value."]}, "run_times": {"this_property": ["Our DFT code, r²SCAN single point with density of states (16 atoms, 48 k-points, 486-point k-mesh for the density of states): 61 s on 16 vCPUs (AMD EPYC)."]}}